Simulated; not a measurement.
{"formula": "Co2Ir", "space_group": "C2/m", "property": "magnetocrystalline anisotropy and orbital moments", "method": {"name": "r²SCAN with spin–orbit coupling, in the projected form, by second variation, summed by tetrahedra, without the spins' canting", "program": "dft", "known_error": "On 20 ferromagnetic metals in our tests, given their measured structures and orders, it had the measured easy direction for 16 and the anisotropy constant within a factor of two for 10, but another order can reverse its sign. r²SCAN has no unique form for spins that can tilt. On 60 random magnets with small cells, in the DFT code but with smearing, older PAW data and coarser k-meshes, the spin–orbit part in its multicollinear form, which we trust less, differed from the projected form's by a median of 21%, and had the other sign for 6."}, "notes": ["The anisotropy field is 2K/M, the magnetic hardness is √(K/μ₀M²), and the bound on the energy product is for a coercivity as large as that field.", "With so heavy an element, second variation can be a third off a self-consistent result.", "The anisotropy is for 0 K, and includes the dipolar energy. We haven't tested the orbital moments against measurements.", "An element's sites are numbered as they come in the structure.", "The remaining notes are on the crystal's structure and ground state.", "r²SCAN puts the magnetic metals Cr, Fe and Co too low in energy beside many of their compounds, so one that has been made can seem unstable, most of all where that element is among its competing phases.", "The magnetic orders were compared without spin–orbit coupling, which is strong on Ir, and can change which is lowest.", "r²SCAN can give a metal moments that are too large, or that the real one lacks, and can choose the wrong order."], "caution": "The crystal's structure or ground state is in some doubt; see the notes after the results.", "structure": {"cell": {"a": 8.138, "b": 3.68, "c": 5.185, "beta": 107.5}, "sites": [["Co", "2a", 0, 0, 0], ["Co", "2c", 0, 0, 0.5], ["Co", "4i", 0.3322, 0, 0.1625], ["Ir", "4i", 0.3375, 0, 0.6769]], "relaxed_in": "r²SCAN", "starting_structure": "a calculated one from the Alexandria database"}, "values": {"anisotropy_constant_MJ_per_m3": 16.0, "anisotropy_energy_meV_per_magnetic_atom": 1.8, "easy_axis": "[−0.91 0 1]", "hard_axis": "[0.53 0 1]", "direction_is_clear_of_the_k_point_error": true, "anisotropy_field_T": 26, "magnetic_hardness_parameter": 2.93, "bound_on_the_energy_product_kJ_per_m3": 466, "spin_magnetisation_T": 1.53, "orbital_moments_μB": {"spins along [−0.91 0 1]": {"Co1": 0.095, "Co2": 0.091, "Co3": 0.084, "Ir": 0.112}, "spins along b": {"Co1": 0.083, "Co2": 0.093, "Co3": 0.096, "Ir": 0.129}}}, "ground_state": {"method": "r²SCAN", "program": "dft", "energy_above_hull_meV_per_atom": 51, "magnetic_order": "ferromagnetic"}, "notes_on_the_results": {"notes": ["Spin–orbit coupling is added to the collinear state by second variation. In r²SCAN the spin moments within atomic spheres are Co1 2.05, Co2 2.12, Co3 2.14, Ir 0.81 μB. The magnetic atoms are taken to be those of Co1, Co2 and Co3.", "The easiest direction is [−0.91 0 1]. Spins along b cost 1.85 meV per magnetic atom more, and along [0.53 0 1], the hardest, 2.54. The barrier between the first two is K = 16.01 MJ/m³, to within about 0.47 from the k-points and how they are summed.", "In meV per magnetic atom, the energy along b less that along [−0.91 0 1] is made of +1.84 from spin–orbit coupling in second variation with smearing, +0.02 from removing the smearing and +0.00 from the dipolar fields between the atoms (without a sample's shape). Half the change in each element's spin–orbit energy is Co −0.45, Ir +2.13. That splits what two elements cause together equally between them, and would add up to the first part if second order were exact.", "Orbital moments are means over a site's atoms, projected on orthogonalised (Löwdin) atomic orbitals, in second variation, and positive where parallel to the atom's spin.", "The dipolar part is summed over the spin density of the run without spin–orbit coupling. It leaves out each atom's field on itself, taking an atom to be all the points that lie nearest to it.", "In its projected form, r²SCAN sees the spin density only along the direction that is being tested, so a tilt of the spins away from that direction has no exchange field. Symmetry lets the spins cant when they lie along some of these directions. The projected form leaves out the energy of that canting, which can exceed the whole anisotropy, and reverse its sign.", "The finest k-mesh has 4,320 points. The directions' energies are summed on it by tetrahedra, which have no smearing but converge more slowly with the k-mesh. The density, the spin and orbital moments and the elements' shares have a Gaussian smearing of 0.1 eV. The PAW data and the cutoff, of 627 eV, are the defaults of the DFT code.", "The remaining notes are on the crystal's structure and ground state.", "Another structure of this formula, one from Alexandria in space group Cm, lies 30 meV per atom below the crystal."]}, "run_times": {"this_property": ["r²SCAN single point (6 atoms, 540 k-points, spin-polarised): 66 s on 4 vCPUs (Intel Xeon).", "NumPy and SciPy, dipolar sum over the spin density: 4 s on 4 vCPUs (Intel Xeon).", "r²SCAN single point with force-theorem magnetic anisotropy, continued from the converged state (6 atoms, 540 k-points, 4,320-point k-mesh for the non-self-consistent bands, spin-polarised): 10 min on 4 vCPUs (Intel Xeon).", "Together these used 45 vCPU-minutes."]}}